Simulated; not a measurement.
{"formula": "CsNdSnS4", "space_group": "P2_1/m", "property": "effective masses", "method": {"name": "r²SCAN+rVV10 without spin–orbit coupling or phonons, as the bare bands' conductivity masses, averaged over each edge's carriers at 300 K", "program": "Our DFT code and BoltzTraP2 26.3.1", "known_error": "We have no test with 4f electrons in the core, and in our tests against HSE06 with spin–orbit coupling, r²SCAN's mean masses were 8% off for the electrons of 12 semiconductors and 13% off for the holes of nine, which were mostly too light."}, "notes": ["A carrier's mass is the harmonic mean over directions.", "The distance to the next band is the least at one k-point, among the states within 0.1 eV of the edge.", "Real 4f levels, which are left out, can lie within the gap, and then take the place of a band edge.", "Coordinates of k are in the reciprocal axes of the conventional cell.", "The remaining notes are on the crystal's structure and ground state.", "Nd is calculated as trivalent, with its 4f electrons held in the core, so their moment and levels are left out. Its PAW file is pslibrary's, regenerated with an added f projector that was set by agreement with VASP.", "The gap in r²SCAN+rVV10 is usually too narrow, but the 4f levels that are left out, above all Pr's and Tb's, can really lie inside a wide gap, and make the real one narrower still.", "The ground state's values with spin–orbit coupling are our DFT code's without it, plus the changes that VASP finds in r²SCAN, since our DFT code can't add it with our PAW files that hold 4f electrons in the core."], "structure": {"cell": {"a": 6.79, "b": 6.892, "c": 9.444, "beta": 108.64}, "sites": [["Cs", "2e", 0.246, 0.25, 0.4425], ["Nd", "2e", 0.2765, 0.25, 0.9494], ["Sn", "2e", 0.7264, 0.25, 0.8309], ["S", "2e", 0.9304, 0.25, 0.6708], ["S", "2e", 0.9516, 0.25, 0.0819], ["S", "4f", 0.4833, 0.5119, 0.7998]], "relaxed_in": "r²SCAN+rVV10", "starting_structure": "a calculated one from the Alexandria database"}, "values": {"electron_mass_mₑ": 0.82, "electron_masses_by_direction_mₑ": {"along b": 0.45, "along a": 0.7, "normal to the ab plane": 24}, "electron_density_of_states_mass_mₑ": 1.7, "effective_density_of_conduction_states_at_300_K_per_cm3": 5.3e+19, "conduction_bottom_at": "zone-boundary point k = (0.5, 0, 0)", "distance_to_the_next_conduction_band_eV": 0.32, "hole_mass_mₑ": 1.1, "hole_masses_by_direction_mₑ": {"along b": 0.4, "at 2° from a": 8.6, "at 2° from the normal to the ab plane": 27}, "hole_density_of_states_mass_mₑ": 3.1, "effective_density_of_valence_states_at_300_K_per_cm3": 1.4e+20, "valence_top_at": "Γ", "distance_to_the_next_valence_band_eV": 0.22}, "ground_state": {"method": "r²SCAN+rVV10", "program": "our DFT code", "energy_above_hull_meV_per_atom": 26, "magnetic_order_without_4f_moments": "none"}, "run_times": {"this_property": ["Our DFT code, r²SCAN+rVV10 single point with band energies, 5 runs (14 atoms, 24 k-points): from 6 s (bands at 48 k-points) to 34 s (bands at 320 k-points) on 16 vCPUs, summing to 1.8 min.", "Our DFT code, r²SCAN+rVV10 single point with band energies (14 atoms, 24 k-points, bands at 1 k-point): 11 s on 4 vCPUs (Intel Xeon).", "BoltzTraP2, band interpolation and Boltzmann transport (14 atoms, 6 bands, 429 irreducible k-points): 5 s on 4 vCPUs (AMD EPYC).", "Together these used 29 vCPU-minutes."]}}